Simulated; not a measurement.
{"formula": "Ba3CrN4", "space_group": "Pbca", "property": "spin–orbit splittings at the band edges", "method": {"name": "r²SCAN with spin–orbit coupling", "program": "dft", "known_error": "In our tests on 11 semiconductors with no atom heavier than tellurium, r²SCAN's split-off energies were typically 5% under the measured ones (in Carrier and Wei, arXiv:cond-mat/0403409), while its gaps are usually too narrow, and its spin splittings have had only one test against measurement (Sakano et al., arXiv:1205.3005)."}, "notes": ["The bands, and so the gap, were made self-consistent with spin–orbit coupling, with no atom moved.", "The crystal has an inversion, which with time reversal keeps every level twofold, so no band's spins are split.", "Coordinates of k are in the reciprocal axes of the conventional cell.", "The remaining notes are on the crystal's structure and ground state.", "The gap in r²SCAN is typically 20 to 30% too narrow, by our tests."], "caution": "The crystal's structure or ground state is in some doubt; see the notes after the results.", "structure": {"cell": {"a": 10.211, "b": 11.785, "c": 10.571}, "sites": [["Ba", "8c", 0.0321, 0.1065, 0.128], ["Ba", "8c", 0.1217, 0.6446, 0.0283], ["Ba", "8c", 0.1983, 0.1182, 0.7265], ["Cr", "8c", 0.2007, 0.113, 0.405], ["N", "8c", 0.0812, 0.0182, 0.3517], ["N", "8c", 0.1279, 0.2179, 0.4942], ["N", "8c", 0.1919, 0.5398, 0.5036], ["N", "8c", 0.2132, 0.6702, 0.2773]], "relaxed_in": "r²SCAN", "starting_structure": "a guess, made by putting other elements into another crystal's structure, and relaxing or resizing it with learned potentials"}, "values": {"r²SCAN_gap_without_the_coupling_eV": 1.66, "r²SCAN_gap_with_the_coupling_eV": 1.65, "valence_top_at": "near k = (0.25, 0, 0)", "conduction_bottom_at": "Γ", "valence_spin_splitting_meV": 0, "valence_spin_splitting_coefficient_α_eV_Å": 0, "conduction_spin_splitting_meV": 0, "conduction_spin_splitting_coefficient_α_eV_Å": 0}, "ground_state": {"method": "r²SCAN", "program": "dft", "energy_above_hull_meV_per_atom": 0, "magnetic_order": "none"}, "notes_on_the_results": {"notes": ["Without the coupling, neither edge is a threefold level that lies clear of the other bands, so no split-off energy is given.", "The remaining notes are on the crystal's structure and ground state.", "Learned potentials relaxed some other structures of this formula and put them higher, and DFT didn't calculate them, so one may still be lower."]}, "run_times": {"this_property": ["r²SCAN+SOC single point with band energies (64 atoms, 8 k-points, with a search for the band edges over many further k-points): 62 s on 16 vCPUs (AMD EPYC)."]}}